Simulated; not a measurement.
{"formula": "Sr2AuSi2", "space_group": "C2/m", "property": "Mössbauer parameters", "of": {"nucleus": "197Au"}, "method": {"name": "r²SCAN", "program": "dft", "known_error": "Those of linear gold(I) were 11 to 38% too small, and those of square-planar gold(III) up to 1.9 mm/s off, most of all where the measured one is near zero."}, "notes": ["Spin–orbit coupling is left out, which can move the gradients at and beside Au. In our tests it moved some heavy elements' by next to nothing, and Bi's in Bi₂Se₃ by over half.", "The line was fitted to shifts from −1.47 to +2.45 mm/s, so one outside that range may be further off."], "caution": "The crystal's structure or ground state is in some doubt; see the notes after the results.", "values": {"sites": {"Au": {"isomer_shift_mm_per_s": null, "quadrupole_splitting_mm_per_s": 5.14, "Vzz_1e21_V_per_m2": 48.5, "asymmetry": 0.04, "Vzz_axis": "at 90° to its shortest bond (to Si)"}}}, "structure": {"cell": {"a": 11.566, "b": 4.448, "c": 12.009, "beta": 123.55}, "sites": [["Sr", "4i", 0.0647, 0, 0.3475], ["Sr", "4i", 0.2029, 0, 0.0986], ["Au", "4i", 0.2387, 0, 0.6828], ["Si", "4i", 0.3821, 0, 0.4156], ["Si", "4i", 0.5053, 0, 0.1043]], "relaxed_in": "r²SCAN", "starting_structure": "a guess, made by putting other elements into a known structure and scaling its cell"}, "ground_state": {"method": "r²SCAN", "program": "dft", "energy_above_hull_meV_per_atom": 49, "magnetic_order": "none"}, "notes_on_the_results": {"notes": ["The parameters are for atoms at rest. Velocities are for the γ ray of 77.3 keV. The splitting has the sign of eQVzz, for the ground level's tabulated quadrupole moment Q of +547 mb (Stone, IAEA, INDC(NDS)-0833, 2021).", "At Au the isomer shift comes out as +4.43 mm/s.", "By Löwdin's projections in the DFT code, Au's d orbitals hold 9.58 electrons, and dxy + dx²−y² − (dxz + dyz)/2 − dz² is −0.05, with z along the axis of Vzz. These counts move charge from anions to cations, so they compare only between sites with like neighbours, and to about 0.03 electron. A positive imbalance makes Vzz more positive, but uneven p orbitals, which aren't counted, often outweigh it.", "The isomer shift is against a source in Pt, from the density at the nucleus by a straight line that is fitted to the measured shifts of 12 sites. It misses those by nearly a fifth of their range, so the shift isn't given as a value.", "The remaining notes are on the crystal's structure and ground state.", "The crystal's relaxation moved far from the starting structure."]}, "run_times": {"this_property": ["r²SCAN single point with electric field gradients (10 atoms, 1,512 k-points): 26 s on 16 vCPUs (Intel Xeon).", "r²SCAN single point with electric field gradients on a coarser k-mesh as a check (10 atoms, 864 k-points): 3.2 min on 4 vCPUs (Intel Xeon).", "r²SCAN single point (10 atoms, 384 k-points): 13 s on 16 vCPUs (AMD EPYC).", "Together these used 23 vCPU-minutes."]}}